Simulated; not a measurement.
{"formula": "Sr4Te3Se", "space_group": "P2/c", "property": "Bader charges", "method": {"name": "r²SCAN+rVV10, with Bader's analysis of the density", "program": "our DFT code", "known_error": "In our tests on over 100 crystals, our DFT code's and VASP's mean charges of an element differed by 0.01 e in the median, and by about 0.3 e at most, in perchlorates, where our DFT code's match a calculation with all the electrons."}, "notes": ["A Bader charge is not an oxidation state: in a salt it's usually smaller, and in an alloy it also counts how the atoms share the space.", "Our own script averages the atoms' charges, and gives any maximum of the density on a bond between two like atoms of a non-metal or metalloid to those atoms.", "The values leave out spin–orbit coupling.", "The remaining notes are on the crystal's structure and ground state.", "The gap in r²SCAN+rVV10 is typically 20 to 30% too narrow, by our tests.", "With spin–orbit coupling a gap in r²SCAN+rVV10 is usually too narrow, so it needn't be nearer the real one than the gap without."], "values": {"mean_charges_e": {"Sr": 1.49, "Te": -1.48, "Se": -1.53}, "mean_basin_volumes_Å3": {"Sr": 20.4, "Te": 52.2, "Se": 44.6}}, "structure": {"cell": {"a": 8.043, "b": 9.288, "c": 8.033, "beta": 109.49}, "sites": [["Sr", "4g", 0.2538, 0.132, 0.0073], ["Sr", "4g", 0.2621, 0.3814, 0.4977], ["Te", "2e", 0, 0.1258, 0.25], ["Te", "2e", 0, 0.624, 0.25], ["Te", "2f", 0.5, 0.8739, 0.25], ["Se", "2f", 0.5, 0.3772, 0.25]], "relaxed_in": "r²SCAN+rVV10", "starting_structure": "a calculated one from the Alexandria database"}, "ground_state": {"method": "r²SCAN+rVV10", "program": "our DFT code", "energy_above_hull_meV_per_atom": 16, "magnetic_order": "none"}, "run_times": {"this_property": ["Our DFT code, r²SCAN+rVV10 single point with Bader charges (16 atoms, 72 k-points): 20 s on 16 vCPUs (AMD EPYC)."]}}